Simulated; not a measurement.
{"formula": "NaVSi2O6", "space_group": "C2/c", "property": "the elastic constants, and the bulk, shear and Young's moduli", "method": {"name": "small strains, starting from the crystal as relaxed in rVV10", "program": "VASP 6.6.1", "run_in": "rVV10", "as_run": ["VASP strained the relaxed crystal, in rVV10."], "by_quantity": ["bulk modulus: rVV10, Hill's mean"], "in_general": "The cell is strained slightly along each independent direction, its atoms are relaxed, and the elastic constants are read from the stresses, in the ground state's own method and magnetic order. The moduli are Hill's means for a dense polycrystal at 0 K. They say how a perfect crystal gives at first, and nothing of when it yields or breaks. Our DFT code, VASP or ABINIT gives the forces and stresses, and our own scripts fit the constants to them. Outside our DFT code they also relax the atoms, and they correct VASP's stress for its cutoff."}, "notes": ["VASP strained the relaxed crystal, in rVV10."], "structure": {"cell": {"a": 9.761, "b": 8.757, "c": 5.331, "beta": 106.26}, "sites": [["Na", "4e", 0, 0.1972, 0.25], ["V", "4e", 0, 0.5921, 0.25], ["Si", "8f", 0.208, 0.0921, 0.7593], ["O", "8f", 0.1167, 0.4169, 0.1482], ["O", "8f", 0.1364, 0.2588, 0.6876], ["O", "8f", 0.1465, 0.012, 0.9885]], "relaxed_in": "rVV10", "starting_structure": "a measured one from the Crystallography Open Database"}, "values": {"bulk_modulus_in_GPa": 113, "shear_modulus_in_GPa": 66, "Young's_modulus_in_GPa": 167}, "notes_on_the_results": {"notes": ["Elastic constants in GPa (atoms relaxed under strains of about 1%, x along a and y in the plane of a and b): C₁₁ = 217, C₁₂ = 87.2, C₁₃ = 52.1, C₂₂ = 189, C₂₃ = 54.5, C₃₃ = 260, C₄₄ = 59.7, C₅₅ = 43.4, C₆₆ = 91.1, C₁₅ = 14.2, C₂₅ = 18.7, C₃₅ = 19.7, C₄₆ = −4.9.", "A polycrystal, by Hill's mean: bulk modulus 113 GPa, shear modulus 66.4 GPa, Young's modulus 167 GPa, Poisson's ratio 0.25."]}, "run_times": {"this_calculation": ["The learned potential PET-OMat, finite-difference Hessian to precondition DFT's relaxation, 9 runs (20 atoms): 12 to 15 s each on 4 vCPUs (Intel Xeon), summing to 2.0 min.", "VASP, rVV10 relaxation in a fixed cell for the elastic constants, 9 runs (20 atoms, 891 k-points, spin-polarised): from 63 min (2 steps) to 3.9 h (5 steps) on 32 vCPUs, summing to 21 h.", "VASP, rVV10 single point for the elastic constants (20 atoms, 891 k-points, spin-polarised): 4.8 h on 32 vCPUs (AMD EPYC).", "Together these used 836 vCPU-hours."]}}